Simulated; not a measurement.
{"formula": "Ba2Ag3Zn4Ga", "space_group": "P-4m2", "property": "relaxed structure and formation energy", "method": {"name": "r²SCAN", "program": "dft", "known_error": "On alloys and other crystals with few anions or none in our tests, it missed measured formation enthalpies by 0.05 eV per atom and volumes by 1.5% on average. Its competing phases and elements may have used any of our builds. Put on one zero, their energies agreed within 0.13 meV per atom in nine of ten, but about one magnetic run in fifty ended in another state."}, "notes": ["A learned potential took the relaxation's first steps, and DFT finished it. No distortion of lower symmetry was looked for, except any that an order of spins or orbitals brings, so the crystal may be unstable against one.", "The hull is built from a list of measured and predicted phases of these elements, in the same method. Most of those were relaxed by a learned potential and then loosely by DFT, which in a few left the potential's cell as it was.", "In our tests the cohesive energies of 22 transition metals missed by 0.4 eV per atom on average, and a compound carries its elements' errors in proportion.", "The states at the Fermi level are averaged over about 0.1 eV.", "A label such as Ag1 counts that element's sites, in the structure's order.", "The formation energy is relative to bcc Ba, fcc Ag, hcp Zn and α-Ga.", "Our list of phases has no other structure of this formula, so none was compared."], "values": {"formation_energy_eV_per_atom": -0.227, "energy_above_hull_meV_per_atom": 63, "cohesive_energy_eV_per_atom": 2.37, "band_gap_eV": 0.0, "states_at_fermi_level_per_eV_per_atom": 0.48, "unenhanced_sommerfeld_coefficient_mJ_per_K2_per_mol_of_atoms": 1.14, "density_g_per_cm3": 6.71, "volume_Å3_per_atom": 23.01, "magnetic_order": "none", "dimensions_of_bonding": 3, "is_polar": false, "nearest_neighbours_Å": {"Ag–Zn": 2.65, "Zn–Ga": 2.65, "Ba–Ag": 3.52}, "neighbours": {"Ba": "6 Ag (2 at 3.52 and 4 at 3.56 Å), 2 Ga at 3.52 Å and 8 Zn (4 at 3.55 and 4 at 3.56 Å)", "Ag1": "4 Zn at 2.65 Å, 4 Ga at 3.28 Å and 4 Ba at 3.52 Å", "Ag2": "5 Zn (4 at 2.67 and 1 at 2.73 Å) and 4 Ba at 3.56 Å", "Zn1 and Zn2": "4 Ag at 2.67 Å, 4 Zn at 3.28 Å and 4 Ba at 3.56 Å", "Zn3": "3 Ag (2 at 2.65 and 1 at 2.73 Å), 2 Ga at 2.65 Å and 4 Ba at 3.55 Å", "Ga": "4 Zn at 2.65 Å, 4 Ag at 3.28 Å and 4 Ba at 3.52 Å"}, "lowest_mixture_of_other_formulas": [{"formula": "BaZn13", "space_group": "Fm-3c", "share_of_atoms": 0.329, "formation_energy_eV_per_atom": -0.216, "structure_is_from": "the Materials Project"}, {"formula": "BaAg3Zn2", "space_group": "Cmcm", "share_of_atoms": 0.282, "formation_energy_eV_per_atom": -0.225, "structure_is_from": "OQMD"}, {"formula": "BaAg2", "space_group": "P6/mmm", "share_of_atoms": 0.238, "formation_energy_eV_per_atom": -0.291, "structure_is_from": "the Materials Project"}, {"formula": "BaGa2", "space_group": "P6/mmm", "share_of_atoms": 0.15, "formation_energy_eV_per_atom": -0.577, "structure_is_from": "the Materials Project"}], "energy_above_that_mixture_meV_per_atom": 63}, "structure": {"cell": {"a": 4.638, "c": 10.698}, "sites": [["Ba", "2g", 0, 0.5, 0.247], ["Ag", "1a", 0, 0, 0], ["Ag", "2g", 0, 0.5, 0.6245], ["Zn", "1c", 0.5, 0.5, 0.5], ["Zn", "1d", 0, 0, 0.5], ["Zn", "2g", 0, 0.5, 0.8795], ["Ga", "1b", 0.5, 0.5, 0]], "relaxed_in": "r²SCAN", "before_relaxation": {"source": "a calculated one from the Alexandria database", "space_group": "P-4m2", "cell": {"a": 4.637, "c": 11.064}, "sites": [["Ba", "2g", 0, 0.5, 0.2472], ["Ag", "1a", 0, 0, 0], ["Ag", "2g", 0, 0.5, 0.6278], ["Zn", "1c", 0.5, 0.5, 0.5], ["Zn", "1d", 0, 0, 0.5], ["Zn", "2g", 0, 0.5, 0.8761], ["Ga", "1b", 0.5, 0.5, 0]]}}, "notes_on_the_results": {"notes": ["The BaAg₂ in the mixture lies 7 meV per atom below a measured form, which is in space group Imma (COD 2009180).", "No lower state came from starting with parallel spins."]}, "run_times": {"relaxation_and_ground_state": ["The learned potential PET-MAD, first guess at the structure, which DFT may not use (10 atoms): 12 s on 4 vCPUs (AMD EPYC).", "r²SCAN single point, 5 runs (10 atoms): from 13 s (144 k-points, light settings) to 24 s (384 k-points) on 4 vCPUs (AMD EPYC), summing to 99 s.", "r²SCAN relaxation (10 atoms, 192 k-points, 4 steps): 11 s on 16 vCPUs (AMD EPYC).", "r²SCAN single point with band energies (10 atoms, 196 k-points, bands at 111 k-points): 21 s on 16 vCPUs (AMD EPYC).", "Together these used 16 vCPU-minutes."]}}